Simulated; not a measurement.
{"formula": "Sr3ZnGe2O8", "space_group": "P-3m1", "property": "large polarons", "method": {"name": "r²SCAN, by Fröhlich's model and Feynman's solution of it, from the band masses, the Born charges and the vibrations at Γ", "program": "dft", "known_error": "In our tests on six simple semiconductors and halides, the electrons' coupling lay within 20% of the value that follows from measurements in five (listed by Devreese, arXiv:cond-mat/0004497) and was half of it in CuCl (whose measured phonon we took from memory), and holes, edges of d or f bands and compounds of Pb, Bi or Po weren't tested."}, "notes": ["Masses are in electron masses, at the polar phonons' energy from each band edge, and α is the Fröhlich coupling. The model leaves out short-range forces, which can trap a carrier whatever its α.", "The remaining notes are on the crystal's structure and ground state.", "The gap in r²SCAN is typically 20 to 30% too narrow, by our tests."], "caution": "Some of these results are doubtful; see the notes after them.", "structure": {"cell": {"a": 5.578, "c": 7.065}, "sites": [["Sr", "1a", 0, 0, 0], ["Sr", "2d", "1/3", "2/3", 0.3554], ["Zn", "1b", 0, 0, 0.5], ["Ge", "2d", "1/3", "2/3", 0.7893], ["O", "2d", "1/3", "2/3", 0.0308], ["O", "6i", 0.1674, 0.8326, 0.6858]], "relaxed_in": "r²SCAN", "starting_structure": "a calculated one from the Alexandria database"}, "values": {"electron_frohlich_coupling": null, "electron_polaron_binding_meV": null, "electron_polaron_mass_m_e": null, "hole_frohlich_coupling": null, "hole_polaron_binding_meV": null, "hole_polaron_mass_m_e": null, "mean_longitudinal_polar_phonon_meV": null}, "ground_state": {"method": "r²SCAN", "program": "dft", "energy_above_hull_meV_per_atom": 59, "magnetic_order": "none"}, "notes_on_the_results": {"notes": ["A vibration at Γ is imaginary, at 80i cm⁻¹, so the crystal would distort. That vibration's kinetic energy is 60% O and 38% Sr.", "ε∞ is 3.45. What follows is for the undistorted crystal, and leaves out any vibration that stays imaginary with the long wave's own field. By the others, 1/ε∞ − 1/ε₀, as a mean over directions, is 0.247. The longitudinal polar modes that screen most lie between 19 and 100 meV. One mean stands for them only roughly. Of all this, only ε∞ counts as a value.", "Electrons, at Γ: the conductivity mass is 0.37, and α uses ⟨√m⟩² = 0.37. Summed over the polar modes, α is 2.65, and with a mean phonon of 47 meV the length √(ħ/2mω) is 15.0 Å. The polaron is bound by 128 meV, and its mass is 0.63. None of these numbers for the electrons counts as a value, since the crystal would distort.", "Holes, at A: the conductivity mass is 1.8, and α uses ⟨√m⟩² = 2.0, over 2 bands. Summed over the polar modes, α is 6.18, and with a mean phonon of 47 meV the length √(ħ/2mω) is 6.4 Å. The polaron is bound by 325 meV, and its mass is 22. The bands' mixing, which is left out, would make the polaron heavier. By direction and band, the masses run from about 0.46 to 7.9 or more, so one mass stands for them only roughly. The polaron's binding and mass are unsure, since so strongly coupled a carrier may well trap itself and hop, which a large polaron's model doesn't describe. At 0.79 Å⁻¹ from this edge the band is still within 0.04 eV of it, where even the heaviest fitted mass would put it 0.30 eV away. So the band is flatter along that way than the model takes it to be, or has another valley there, and these carriers' values are rough. None of these numbers for the holes counts as a value, since the crystal would distort."]}, "run_times": {"this_property": ["r²SCAN DFPT Γ-point phonons, permittivity and Born charges with their ground state (14 atoms, 4×4×4 k-mesh, further k-points of its own for the field's response): 37 s on 16 vCPUs (Intel Xeon).", "r²SCAN single point with band energies, 2 runs (14 atoms, 4×4×4 k-mesh, bands at 56 k-points): 28 s each on 4 vCPUs (Intel Xeon).", "Together these used 14 vCPU-minutes."]}}